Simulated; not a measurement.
{"formula": "BaLaCuS3", "space_group": "Cmcm", "property": "effective masses", "method": {"name": "r²SCAN+rVV10 without spin–orbit coupling or phonons, as the bare bands' conductivity masses, averaged over each edge's carriers at 300 K", "program": "The DFT code and BoltzTraP2 26.3.1", "known_error": "In our tests against HSE06 with spin–orbit coupling, r²SCAN's mean masses were 8% off for the electrons of 12 semiconductors and 13% off for the holes of nine, which were mostly too light."}, "notes": ["A carrier's mass is the harmonic mean over directions.", "The distance to the next band is the least at one k-point, among the states within 0.1 eV of the edge.", "Coordinates of k are in the reciprocal axes of the conventional cell.", "The remaining notes are on the crystal's structure and ground state.", "r²SCAN+rVV10 puts Cu's and Ag's filled d levels too high, so such a compound's gap is typically 0.6 to 1.1 eV too narrow, and can close."], "caution": "The crystal's structure or ground state is in some doubt; see the notes after the results.", "structure": {"cell": {"a": 4.13, "b": 13.39, "c": 10.76}, "sites": [["Ba", "4c", 0, 0.2563, 0.25], ["La", "4a", 0, 0, 0], ["Cu", "4c", 0, 0.5333, 0.25], ["S", "4c", 0, 0.9338, 0.25], ["S", "8f", 0, 0.3631, 0.5758]], "relaxed_in": "r²SCAN+rVV10", "starting_structure": "a calculated one from the Alexandria database"}, "values": {"electron_mass_mₑ": 0.65, "electron_masses_by_direction_mₑ": {"along a": 0.42, "along b": 0.82, "along c": 1.0}, "electron_density_of_states_mass_mₑ": 0.7, "effective_density_of_conduction_states_at_300_K_per_cm3": 1.5e+19, "conduction_bottom_at": "zone-boundary point k = (0, 1, 0)", "distance_to_the_next_conduction_band_eV": 0.49, "hole_mass_mₑ": 1.6, "hole_masses_by_direction_mₑ": {"along a": 1.1, "along b": 1.7, "along c": 2.5}, "hole_density_of_states_mass_mₑ": 1.8, "effective_density_of_valence_states_at_300_K_per_cm3": 6.1e+19, "valence_top_at": "Γ", "distance_to_the_next_valence_band_eV": 0.0}, "ground_state": {"method": "r²SCAN+rVV10", "program": "dft", "energy_above_hull_meV_per_atom": 19, "magnetic_order": "none"}, "notes_on_the_results": {"notes": ["The remaining notes are on the crystal's structure and ground state.", "The crystal lies 19 meV per atom above another structure of this formula, one from the Materials Project in space group Pnma."]}, "run_times": {"this_property": ["r²SCAN+rVV10 single point with band energies, 6 runs (12 atoms, 48 k-points): from 8 s (bands at 42 k-points) to 20 s (bands at 320 k-points) on 16 vCPUs, summing to 90 s.", "BoltzTraP2, band interpolation and Boltzmann transport (12 atoms, 8 bands, 450 irreducible k-points): 11 s on 4 vCPUs (Intel Xeon).", "Together these used 25 vCPU-minutes."]}}